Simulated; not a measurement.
{"formula": "SrSnSi3O9", "space_group": "P-6c2", "property": "point defect", "of": {"defect": "O vacancy", "site": ["O", "6k", 0.4157, 0.2852, 0.25]}, "method": {"name": "r²SCAN supercell at one k-point, searched from several starting structures in PBEsol, corrected for its size, and set against HSE06's band edges", "program": "VASP 6.6.1, with our DFT code for the band edges and the permittivity, and pydefect 0.10.1 for the correction", "known_error": "Seven anion vacancies' levels were 0.6 eV from measured ones on average; formation energies were 0.5 eV off for Schottky and Frenkel pairs, nearly all in halides, and a like calculation of neutral oxygen vacancies was 0.8 eV off."}, "notes": ["Charges from +2 to 0 were calculated, in a supercell of 84 atoms whose images lie 9.9 Å apart. There, at one mean-value k-point, away from Γ, VASP relaxed nine defect structures with PBEsol, and then, with r²SCAN, the best at each charge that the defect held. A relaxation stops, often at its first step in the second functional, once it is predicted to gain under 4 meV more in the first or 8 meV in the second, and that gain is counted. One that runs out of steps may have up to 50 meV left. The size correction (after Kumagai and Oba) uses a static permittivity of 7.2 to 7.6 by axis. Of two sites it is on the one that is lowest at a charge of +2, by 0.42 eV in PBEsol. Its other charges were started only there, and on another site its levels may differ.", "The remaining notes are on the crystal's structure and ground state.", "The gap in r²SCAN is typically 20 to 30% too narrow, by our tests."], "caution": "Some of these results are doubtful; see the notes after them.", "structure": {"cell": {"a": 6.614, "c": 9.902}, "sites": [["Sr", "2a", 0, 0, 0], ["Sn", "2c", "1/3", "2/3", 0], ["Si", "6k", 0.4379, 0.0497, 0.25], ["O", "6k", 0.4157, 0.2852, 0.25], ["O", "12l", 0.0873, 0.3969, 0.1135]], "relaxed_in": "r²SCAN", "starting_structure": "a guess, made by putting other elements into another crystal's structure, and relaxing or resizing it with learned potentials"}, "values": {"host_band_gap_eV": 5.73, "stable_charges": [2, 0], "further_charges_may_be_stable": true, "transition_levels": [{"charges": "+2/0", "above_valence_band_eV": 2.53, "below_conduction_band_eV": 3.2}], "formation_energy_with_fermi_level_at_valence_band_top_eV": {"+2": -2.23, "+1": 0.66, "0": 2.84}, "formation_energy_with_fermi_level_in_mid_gap_eV": 2.84, "growth_for_these_energies": {"favours_the_defect": "most", "chemical_potentials_from_elements_at_0_K_eV": {"O": -2.87}, "in_equilibrium_with": ["elemental Sn", "solid SiO₂ from the Materials Project", "solid SrSiO₃ from the Materials Project"]}, "opposite_growth": {"chemical_potentials_from_elements_at_0_K_eV": {"O": -1.1}, "in_equilibrium_with": ["O₂ gas at 1000 K and 1 bar"], "adds_to_formation_energy_eV": 1.77}, "capture_of_a_carrier": {"charge_before": 1, "captures": "hole", "zero_phonon_line_eV": 2.89, "relaxation_energy_eV": 1.95, "mean_phonon_energy_meV": 62, "huang_rhys_factor": 31.5, "classical_barrier_to_nonradiative_capture_eV": 0.11, "emission_peak_if_radiative_eV": 0.93, "emission_width_at_300_K_eV": 0.9}}, "ground_state": {"method": "r²SCAN", "program": "our DFT code", "energy_above_hull_meV_per_atom": 0, "magnetic_order": "none"}, "notes_on_the_results": {"notes": ["Aligned by the mean electrostatic potential, HSE06's valence-band top lies 0.86 eV below r²SCAN's, and its conduction-band bottom 0.28 eV above r²SCAN's, whose gap is 4.59 eV with the supercell's settings. These values leave out spin–orbit coupling, which hardly changes the ground state's gap. Unless it is said below, a deep level stays put while those edges move, so its depth changes by that edge's shift.", "The level (+2/0) takes more than one electron at once (negative U), and there the charge +1 lies 0.35 eV higher.", "At a charge of +2, one Si atom nearby moves 1.0 Å away from the site, and then has 4 O at 1.59 to 1.74 Å. At a charge of 0, its 2 nearest Si (at first 1.63 Å away) move about 0.25 Å inwards.", "At a charge of +1 the defect can capture a hole from the valence-band top, which frees 2.89 eV. The atoms then move, by 4.1 amu^½ Å in mass-weighted distance, and give 1.95 eV to phonons, so the emission peaks at 0.93 eV. Of that relaxation, 0.47 eV is the correction for the cell's size, mostly for the ions' polarisation beyond it. The motion and its forces are only those within the cell. By the forces that set off that motion, the phonons' mean energy is 62 meV, and so the Huang–Rhys factor is 32. That makes the band 0.82 eV wide at half its height in the cold, and 0.90 eV at 300 K. The two states' parabolas cross 0.11 eV up, which is the classical barrier to capture without light. Any error in HSE06's gap passes into these energies. This capture is at the level (+2/+1), 2.89 eV above the valence-band top and 2.84 eV below the conduction-band bottom. That isn't among the levels above, since the state at a charge of +1 misses being stable by 0.35 eV where it comes nearest. In that state, with one unpaired electron and 50% of the atoms' spin on one Si, its 2 nearest Si (at first 1.63 Å away) move by up to 0.9 Å outwards and 0.1 Å inwards. Stiff modes rule the phonons' mean energy, so the Huang–Rhys factor is a lower bound. The hole is taken from its band's edge, though by this method it first traps itself in this crystal, by 0.76 eV, which would lower the zero-phonon line by as much. In our tests in GaN, this method's emission peaks were 0.15 to 0.9 eV too low.", "No run was made at a negative charge, since the search stops where PBEsol shows no level of the defect's own for more electrons, so such a state isn't ruled out.", "O₂ is taken as no richer than at 1000 K and 1 bar, and all else is at 0 K. With the Fermi level less than 1.11 eV above the valence-band top its energy is below zero, so it would form until it had pushed the Fermi level back.", "Only the nearest neighbours are listed, so longer bonds may be left out. HSE06 often makes so wide a gap too narrow, by a few tenths of an eV or, in the widest, by over 2 eV, so levels may lie further from one edge or both than is given, and one just inside the true gap may be missed. The edges' error also passes into the formation energies of charged states, and of those with a shallow or localised carrier."]}, "run_times": {"this_property": ["Our DFT code, r²SCAN single point (28 atoms, 48 k-points): 28 s on 4 vCPUs (Intel Xeon).", "Our DFT code, HSE06 single point with band energies (28 atoms, 18 k-points, bands at 1 k-point): 35 s on 16 vCPUs (AMD EPYC).", "Our DFT code, r²SCAN single point with band energies (28 atoms, 75 k-points, bands at 4 k-points): 21 s on 4 vCPUs (Intel Xeon).", "Our DFT code, r²SCAN DFPT Γ-point phonons, permittivity and Born charges with their ground state (28 atoms, 48 k-points, further k-points of its own for the field's response): 81 s on 16 vCPUs (AMD EPYC).", "pydefect, finite-size charge corrections, 9 runs: 2 to 9 s each on 4 vCPUs, summing to 26 s.", "Its runs, timed or not, include those on the perfect crystal, and any on an element, but not those behind its hull of competing phases."]}}